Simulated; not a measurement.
{"formula": "SrTeS3", "space_group": "Pnma", "property": "Bader charges", "method": {"name": "r²SCAN+rVV10, with Bader's analysis of the density", "program": "our DFT code", "known_error": "In our tests on over 100 crystals, our DFT code's and VASP's mean charges of an element differed by 0.01 e in the median, and by about 0.3 e at most, in perchlorates, where our DFT code's match a calculation with all the electrons."}, "notes": ["Sites are numbered by element in the order of the structure's list, and are given only where an element's atoms differ by 0.05 e or more.", "A Bader charge is not an oxidation state: in a salt it's usually smaller, and in an alloy it also counts how the atoms share the space.", "Our own script averages the atoms' charges, and gives any maximum of the density on a bond between two like atoms of a non-metal or metalloid to those atoms.", "The values leave out spin–orbit coupling.", "The remaining notes are on the crystal's structure and ground state.", "The gap in r²SCAN+rVV10 is typically 20 to 30% too narrow, by our tests."], "caution": "The crystal's structure or ground state is in some doubt; see the notes after the results.", "values": {"mean_charges_e": {"Sr": 1.6, "Te": 1.17, "S": -0.93}, "charges_of_unlike_sites_e": {"S1": -0.89, "S2": -0.94}, "mean_basin_volumes_Å3": {"Sr": 20.2, "Te": 21.9, "S": 29.9}}, "structure": {"cell": {"a": 7.373, "b": 6.905, "c": 10.352}, "sites": [["Sr", "4c", 0.2346, 0.25, 0.0916], ["Te", "4c", 0.4615, 0.25, 0.7584], ["S", "4c", 0.1077, 0.25, 0.5396], ["S", "8d", 0.1153, 0.5147, 0.8414]], "relaxed_in": "r²SCAN+rVV10", "starting_structure": "a calculated one from the Open Quantum Materials Database"}, "ground_state": {"method": "r²SCAN+rVV10", "program": "our DFT code", "energy_above_hull_meV_per_atom": 41, "magnetic_order": "none"}, "notes_on_the_results": {"notes": ["The remaining notes are on the crystal's structure and ground state.", "The crystal lies 41 meV per atom above another structure of this formula, one built by analogy with a form of SrSnS₃, in space group P2_12_12_1."]}, "run_times": {"this_property": ["Our DFT code, r²SCAN+rVV10 single point with Bader charges (20 atoms, 72 k-points): 14 s on 16 vCPUs (AMD EPYC)."]}}